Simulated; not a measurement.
{"formula": "Bi12GeO20", "space_group": "I23", "property": "relaxed structure and ground state", "method": {"name": "MS2", "program": "VASP 6.6.1", "in_general": "The crystal is relaxed with density functional theory in VASP, a plane-wave PAW code, using MS2, a meta-GGA functional, with spin. DFT starts from a learned potential's guess (PET-MAD or PET-OMat) where that lies near the starting structure, and from the starting structure too where the guess goes far. A few collinear magnetic orders are tried wherever a moment survives, and the relaxation keeps the starting symmetry unless such an order lowers it. All this is at 0 K, for perfectly ordered crystals, without zero-point energy, spin–orbit coupling, a Hubbard U or long-range dispersion forces. VASP gives the energies, forces and stresses, and our own optimiser moves the atoms and the cell, with the stress corrected for the finite cutoff. In our tests, runs on one structure settled in states up to 0.17 eV per atom apart, and volumes were up to 8% too small.", "caveats": ["Spin–orbit coupling, which is left out, may narrow this gap. In our tests on 266 insulators with bismuth, pooled over methods from PBE and r²SCAN to hybrids and G₀W₀, it took 0.45 eV off the gap in the median, and up to 1.7."]}, "structure": {"cell": {"a": 10.131}, "sites": [["Bi", "24f", 0.0157, 0.1751, 0.6807], ["Ge", "2a", 0, 0, 0], ["O", "8c", 0.1012, 0.1012, 0.1012], ["O", "8c", 0.3044, 0.3044, 0.3044], ["O", "24f", 0.0116, 0.3669, 0.2488]], "relaxed_in": "MS2", "starting_structure": "a measured one from the Crystallography Open Database", "before_relaxation": {"space_group": "I23", "cell": {"a": 10.145}, "sites": [["Bi", "24f", 0.0157, 0.1759, 0.6816], ["Ge", "2a", 0, 0, 0], ["O", "8c", 0.0977, 0.0977, 0.0977], ["O", "8c", 0.3019, 0.3019, 0.3019], ["O", "24f", 0.0145, 0.3655, 0.2477]]}}, "values": {"volume_Å3_per_atom": 15.75, "density_g_per_cm3": 9.26, "formation_energy_eV_per_atom": -1.274, "band_gap_eV": 2.53, "least_direct_gap_eV": 2.87, "magnetic_order": "none"}, "measured": ["Measured at an unlisted temperature: a = 10.145 Å (Abrahams et al., Journal of Chemical Physics 47, 4034, 1967; COD 1534137). The relaxed volume is 0.4% smaller. In the measured cell, the relaxed fractional coordinates put every atom within 0.07 Å of its measured place."], "notes_on_the_results": {"notes": ["Relaxed Bi₁₂GeO₂₀: space group I23, 33 atoms in the primitive cell, 15.75 Å³ per atom, 9.26 g/cm³", "Neighbours: Bi has 5 O (3 at 2.09 to 2.22 and 2 at 2.58 to 2.62 Å) [1 more O at 3.06 Å]. Ge has 4 O at 1.78 Å [GeO₄ tetrahedron]. O1 has 1 Ge at 1.78 Å and 3 Bi at 2.62 Å. O2 has 3 Bi at 2.22 Å. O3 has 3 Bi (1 at 2.09, 1 at 2.22 and 1 at 2.58 Å, the nearest two 119° apart). The shortest Bi–Bi distance is 3.56 Å and Bi–Ge 3.69 Å.", "Formation energy: −1.274 eV per atom, from rhombohedral Bi (space group R-3m), Ge (space group Fd-3m) and O₂ molecules.", "Magnetism: no moments survive from a start with parallel spins.", "Band gap (MS2): 2.53 eV, indirect, from Γ to H. The least direct gap is 2.87 eV, at a point near k = (0.6, 0, 0). Spin–orbit coupling, which is left out, may narrow this gap. In our tests on 266 insulators with bismuth, pooled over methods from PBE and r²SCAN to hybrids and G₀W₀, it took 0.45 eV off the gap in the median, and up to 1.7. Here k is in the reciprocal axes of the conventional cell."]}, "run_times": {"this_calculation": ["VASP, MS2 single point (33 atoms, 2×2×2 k-mesh, spin-polarised, light settings): 6.9 min on 16 vCPUs (Intel Xeon).", "The learned potential PET-OMat, finite-difference Hessian to precondition DFT's relaxation, 2 runs (33 atoms): 9 to 10 s each on 4 vCPUs.", "VASP, MS2 relaxation, 2 runs (33 atoms): 18 min (2×2×2 k-mesh, 5 steps) and 36 min (4×4×4 k-mesh, 3 steps) on 16 vCPUs (AMD EPYC).", "VASP, MS2 single point with band energies (33 atoms, 3×3×3 k-mesh, bands at 62 k-points): 49 min on 16 vCPUs (AMD EPYC).", "Together these used 29 vCPU-hours."]}}